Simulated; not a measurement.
{"formula": "Y2ScAg6", "space_group": "C2/m", "property": "optical response and colour of a metal", "method": {"name": "r²SCAN", "program": "dft", "known_error": "In our tests on 21 metals, its reflectance near 633 nm missed the measured one by 4 percentage points in the median, but by 19 to 28 in copper, TiN and AuAl₂, and in an earlier test by 38 in VN."}, "notes": ["The spectrum is that of independent particles, without local fields or spin–orbit coupling. The free electrons' damping isn't calculated, but taken as 0.1 eV. The transitions between bands are smeared by 0.1 eV, and their lifetimes, which would smooth peaks and dips, are left out.", "A reflectance is a flat surface's at normal incidence, and the colour is that of its mirror reflection in daylight. They and ε are means over polarisations. The film is free-standing and has that mean ε, and the sunlight is AM1.5G. The sphere is far smaller than the wavelength, and a value for a range is a mean over photon energy.", "r²SCAN puts the filled d bands of Ag too high, so any transitions from them begin too low, in a true metal by some tenths of an eV.", "The lowest plasmon is taken as the first energy at which ε₁ rises through zero with an ε₂ under 2, or under 5 if that zero is sharp. The strongest peak of energy loss can lie far higher. Over 8 eV ε₁ often grazes zero, so the plasmon can be many eV wide, and another zero could have counted. Its energy hasn't been tested against measurement."], "structure": {"cell": {"a": 5.202, "b": 15.782, "c": 5.192, "beta": 119.27}, "sites": [["Y", "4g", 0, 0.1632, 0], ["Sc", "2c", 0, 0, 0.5], ["Ag", "4i", 0.3467, 0, 0.1808], ["Ag", "8j", 0.1693, 0.3369, 0.3377]], "relaxed_in": "r²SCAN", "starting_structure": "a calculated one from the Alexandria database"}, "values": {"unscreened_plasma_energy_of_free_electrons_eV": 3.18, "least_unscreened_plasma_energy_over_polarisations_eV": 2.95, "polarisation_of_plasmon_and_onset": "in the direction in which the crystal conducts best", "lowest_plasmon_eV": 10.56, "interband_onset_eV": null, "reflectance_percent": {"450 nm": 45, "550 nm": 46, "633 nm": 52, "650 nm": 54}, "permittivity_at_633_nm": {"ε1": -3.0, "ε2": 11}, "interband_ε2": {"0.5 eV": 70, "0.75 eV": 36, "1 eV": 30, "1.25 eV": 21, "1.5 eV": 19, "2 eV": 11, "3 eV": 10, "5 eV": 6.5}, "plasmonic_quality_−ε1/ε2_at_633_nm": 0.26, "colour_CIELAB": {"L*": 74, "a*": 3, "b*": 2, "C*": 4}, "sunlight_absorbed_by_an_opaque_piece_percent": 44, "daylight_through_a_10_nm_film_percent": 38, "width_of_hyperbolic_range_eV": 0.0, "absorption_of_a_small_sphere_in_water_um2_per_um3": {"400 to 700 nm": 22, "700 to 1350 nm": 6.9}, "mean_interband_ε2_from_800_to_2500_nm": 31}, "ground_state": {"method": "r²SCAN", "program": "dft", "energy_above_hull_meV_per_atom": 81, "magnetic_order": "none"}, "notes_on_the_results": {"notes": ["The free electrons' plasma energy is 3.18 eV (3.4 at 6° from a, 3.2 along b and 2.9 nearly perpendicular to the ab plane). The plasmon is given for light polarised in the direction in which the crystal conducts best. That polarisation's ε₁ first rises through zero at 1.57 eV, but with an ε₂ of 16 that is too damped to count as a plasmon. The lowest zero that is sharp, or has little loss, is the plasmon at 10.56 eV.", "For light polarised in the direction in which the crystal conducts best, the ε₂ of the transitions between bands is already over 1 at 0.3 eV, the lowest energy that is looked at, so no onset is given. A clear window, in which it stays under 1 just above the plasmon, is looked for only where the plasmon lies under 5 eV.", "At 633 nm, by axis, ε is −9.1 + 11i along b, −1.5 + 11i at 56° from a and 1.6 + 12i at 27° from c. Depending on the polarisation, the reflectance runs from 43 to 65%, a contrast of 22 points.", "The absorption of a small sphere of it in water has no strong, clear peak between 0.5 and 5 eV, but rises to 63 μm² per μm³ by 5 eV. The sphere's plasmon needs ε₁ near −3.5 and a small ε₂.", "From 3.53 eV to 5.66 eV, ε₁ is negative for one polarisation and positive for another, and that is the widest of several such stretches. But to count as hyperbolic it has to be larger in size than ε₂ in both, and no such range is 0.05 eV wide. Within that stretch it comes nearest at 5.46 eV, where ε is −1.1 + 6.6i nearly perpendicular to the ab plane and 1.0 + 6.1i along b."]}, "run_times": {"this_property": ["r²SCAN single point with independent-particle optics (9 atoms, 375 k-points, 144 bands, k·p interpolation between the k-points): 93 s on 16 vCPUs (Intel Xeon)."]}}